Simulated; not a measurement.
{"series": "A free film of polar orthorhombic (Pca2₁) Hf0.5Zr0.5O2 with (001) faces, 6 layers of cations thick, bare", "what_changes": "the strain", "about": "These values are gathered from the members' own records, and the series may have further members that aren't given here. A pair of members is compared in the methods that have both. The methods disagree on it if two put it in opposite orders, each by more than any stated margin, and it's otherwise too close to tell if one is within that margin. Signs are counted likewise. A percentage is null where the mean size is within the margin. Agreement between methods doesn't show that they're right.", "quantities": [{"quantity": "the film's energy over the compound's usual crystal, in meV per cation", "methods_and_checks": ["Single points, in VASP unless another code is named, on r²SCAN+rVV10 structures that the learned potential PET-MAD searched, at 0 K with static nuclei. One-shot HSE06 is HSE06's energy and levels on r²SCAN+rVV10's orbitals, without self-consistency. r²SCAN+rVV10's bare surface energies, as means over Wulff shapes, against 17 measured on oxides, nearly all by calorimetry on powders: 28% off on average (our mark is 25%), and 7 are too large in size; the changes between them are 79% off (mark 50%), and 37 of 49 go the right way. This missed our marks. The measurements disagree too: monoclinic ZrO2 has 3.45 J/m² by its heat of solution (Radha et al., 2009), and 1.93 by that of adsorbing water (Drazin and Castro, 2015). r²SCAN+rVV10's shifts of the outer atoms, against 18 from diffraction on TiO2, Al2O3, MgO and ZnO: 64% off on average (our mark is 40%), and 12 are too large in size; 16 of 18 have the right sign. This missed our marks. A search with twice the effort, from another seed, found a lower form, by over 0.02 J/m², in 0 of 40 bare films that keep their phase. The largest gain was 0.00 J/m², or 0% of their mean surface energy. The records give the forms so found, but a film with no such start may have missed as much."], "members": [{"member": "at -3% biaxial strain", "note": "It has left its phase, as it was cut.", "r²SCAN+rVV10": 560.1, "r²SCAN": 502.8, "PBEsol": 474.4, "LDA": 517.7, "one-shot HSE06": 458.8, "HSE06": 458.4}, {"member": "at -1.5% biaxial strain", "note": "It has left its phase, as it was cut, and its middle fits the monoclinic (P2₁/c) crystal.", "r²SCAN+rVV10": 526.6, "r²SCAN": 463.7, "PBEsol": 442.7, "LDA": 501.8, "one-shot HSE06": 425.2, "HSE06": 424.9}, {"member": "at its crystal's own lattice", "note": "It has left its phase, as it was cut, and its middle fits the monoclinic (P2₁/c) crystal.", "r²SCAN+rVV10": 528.8, "r²SCAN": 460.6, "PBEsol": 444.9, "LDA": 520.1, "one-shot HSE06": 427.6, "HSE06": 427.2}, {"member": "at +1.5% biaxial strain", "note": "It has left its phase, as it was cut, and its middle fits the monoclinic (P2₁/c) crystal.", "r²SCAN+rVV10": 580.0, "r²SCAN": 505.3, "PBEsol": 491.5, "LDA": 583.6, "one-shot HSE06": 473.7, "HSE06": 472.7}, {"member": "at +3% biaxial strain", "note": "It has left its phase, as it was cut, and its middle fits the monoclinic (P2₁/c) crystal.", "r²SCAN+rVV10": 602.4, "r²SCAN": 531.1, "PBEsol": 498.1, "LDA": 576.7, "one-shot HSE06": 502.3, "HSE06": 501.3}, {"member": "with its lattice free", "note": "It has left its phase, as it was cut. DFT relaxed no start in that phase.", "r²SCAN+rVV10": 397.3, "r²SCAN": 333.0, "PBEsol": 311.3, "LDA": 378.9, "one-shot HSE06": 291.2, "HSE06": 290.8}], "agreement": {"margin": 3.0, "all methods": {"on_each_member's_sign": {"agree": 6, "disagree": 0}, "on_each_pair's_order": {"agree": 11, "disagree": 2, "too_close_to_tell": 2}}, "r²SCAN against r²SCAN+rVV10": {"on_each_member's_sign": {"agree": 6, "disagree": 0}, "on_each_pair's_order": {"agree": 13, "disagree": 0, "too_close_to_tell": 2}, "mean_difference": -66.4, "mean_absolute_difference_as_percent_of_the_mean_size": 12.5, "mean_absolute_difference_in_changes_between_members_as_percent_of_their_mean_size": 9.5}, "PBEsol against r²SCAN+rVV10": {"on_each_member's_sign": {"agree": 6, "disagree": 0}, "on_each_pair's_order": {"agree": 14, "disagree": 0, "too_close_to_tell": 1}, "mean_difference": -88.7, "mean_absolute_difference_as_percent_of_the_mean_size": 16.7, "mean_absolute_difference_in_changes_between_members_as_percent_of_their_mean_size": 9.5}, "LDA against r²SCAN+rVV10": {"on_each_member's_sign": {"agree": 6, "disagree": 0}, "on_each_pair's_order": {"agree": 12, "disagree": 1, "too_close_to_tell": 2}, "mean_difference": -19.4, "mean_absolute_difference_as_percent_of_the_mean_size": 3.9, "mean_absolute_difference_in_changes_between_members_as_percent_of_their_mean_size": 23.6}, "one-shot HSE06 against r²SCAN+rVV10": {"on_each_member's_sign": {"agree": 6, "disagree": 0}, "on_each_pair's_order": {"agree": 14, "disagree": 0, "too_close_to_tell": 1}, "mean_difference": -103.0, "mean_absolute_difference_as_percent_of_the_mean_size": 19.3, "mean_absolute_difference_in_changes_between_members_as_percent_of_their_mean_size": 3.8}, "HSE06 against r²SCAN+rVV10": {"on_each_member's_sign": {"agree": 6, "disagree": 0}, "on_each_pair's_order": {"agree": 14, "disagree": 0, "too_close_to_tell": 1}, "mean_difference": -103.0, "mean_absolute_difference_as_percent_of_the_mean_size": 19.4, "mean_absolute_difference_in_changes_between_members_as_percent_of_their_mean_size": 3.8}}}, {"quantity": "the film's gap, in eV", "methods_and_checks": ["Single points, in VASP unless another code is named, on r²SCAN+rVV10 structures that the learned potential PET-MAD searched, at 0 K with static nuclei. One-shot HSE06 is HSE06's energy and levels on r²SCAN+rVV10's orbitals, without self-consistency. The crystals' ionisation energies in HSE06, one-shot or self-consistent, against 9 from photoemission on oxides and GaN: 7% off on average (our mark is 10%), and 3 are too large in size; the changes between them are 71% off (mark 50%), and 24 of 27 go the right way. This missed our marks. A search with twice the effort, from another seed, found a lower form, by over 0.02 J/m², in 0 of 40 bare films that keep their phase. The largest gain was 0.00 J/m², or 0% of their mean surface energy. The records give the forms so found, but a film with no such start may have missed as much. One-shot gaps are wider than self-consistent ones by 10% in TiO2, 32% in CeO2, and within 5% of them in our other compounds that had both."], "members": [{"member": "at -3% biaxial strain", "note": "It has left its phase, as it was cut.", "r²SCAN+rVV10": 4.34, "one-shot HSE06": 5.55, "HSE06": 5.44}, {"member": "at -1.5% biaxial strain", "note": "It has left its phase, as it was cut, and its middle fits the monoclinic (P2₁/c) crystal.", "r²SCAN+rVV10": 4.22, "one-shot HSE06": 5.42, "HSE06": 5.31}, {"member": "at its crystal's own lattice", "note": "It has left its phase, as it was cut, and its middle fits the monoclinic (P2₁/c) crystal.", "r²SCAN+rVV10": 4.11, "one-shot HSE06": 5.33, "HSE06": 5.21}, {"member": "at +1.5% biaxial strain", "note": "It has left its phase, as it was cut, and its middle fits the monoclinic (P2₁/c) crystal.", "r²SCAN+rVV10": 4.03, "one-shot HSE06": 5.25, "HSE06": 5.12}, {"member": "at +3% biaxial strain", "note": "It has left its phase, as it was cut, and its middle fits the monoclinic (P2₁/c) crystal.", "r²SCAN+rVV10": 3.95, "one-shot HSE06": 5.13, "HSE06": 5.0}, {"member": "with its lattice free", "note": "It has left its phase, as it was cut. DFT relaxed no start in that phase.", "r²SCAN+rVV10": 4.81, "one-shot HSE06": 6.09, "HSE06": 5.97}], "agreement": {"margin": 0.05, "all methods": {"on_each_member's_sign": {"agree": 6, "disagree": 0}, "on_each_pair's_order": {"agree": 15, "disagree": 0}}, "one-shot HSE06 against r²SCAN+rVV10": {"on_each_member's_sign": {"agree": 6, "disagree": 0}, "on_each_pair's_order": {"agree": 15, "disagree": 0}, "mean_difference": 1.22, "mean_absolute_difference_as_percent_of_the_mean_size": 28.7, "mean_absolute_difference_in_changes_between_members_as_percent_of_their_mean_size": 10.7}, "HSE06 against r²SCAN+rVV10": {"on_each_member's_sign": {"agree": 6, "disagree": 0}, "on_each_pair's_order": {"agree": 15, "disagree": 0}, "mean_difference": 1.1, "mean_absolute_difference_as_percent_of_the_mean_size": 25.9, "mean_absolute_difference_in_changes_between_members_as_percent_of_their_mean_size": 11.0}}}, {"quantity": "the vacuum's level beside the polarisation's negative face, over that beside its positive one, in eV", "methods_and_checks": ["Single points, in VASP unless another code is named, on r²SCAN+rVV10 structures that the learned potential PET-MAD searched, at 0 K with static nuclei. One-shot HSE06 is HSE06's energy and levels on r²SCAN+rVV10's orbitals, without self-consistency. It hasn't been checked against measurements. A search with twice the effort, from another seed, found a lower form, by over 0.02 J/m², in 0 of 40 bare films that keep their phase. The largest gain was 0.00 J/m², or 0% of their mean surface energy. The records give the forms so found, but a film with no such start may have missed as much."], "members": [{"member": "at -3% biaxial strain", "note": "It has left its phase, as it was cut.", "r²SCAN+rVV10": 0.0, "r²SCAN": 0.0, "PBEsol": 0.0, "LDA": 0.0}, {"member": "at -1.5% biaxial strain", "note": "It has left its phase, as it was cut, and its middle fits the monoclinic (P2₁/c) crystal.", "r²SCAN+rVV10": 0.0, "r²SCAN": 0.0, "PBEsol": 0.0, "LDA": 0.0}, {"member": "at its crystal's own lattice", "note": "It has left its phase, as it was cut, and its middle fits the monoclinic (P2₁/c) crystal.", "r²SCAN+rVV10": 0.0, "r²SCAN": 0.0, "PBEsol": 0.0, "LDA": 0.0}, {"member": "at +1.5% biaxial strain", "note": "It has left its phase, as it was cut, and its middle fits the monoclinic (P2₁/c) crystal.", "r²SCAN+rVV10": 0.0, "r²SCAN": 0.0, "PBEsol": 0.0, "LDA": 0.0}, {"member": "at +3% biaxial strain", "note": "It has left its phase, as it was cut, and its middle fits the monoclinic (P2₁/c) crystal.", "r²SCAN+rVV10": 0.0, "r²SCAN": 0.0, "PBEsol": 0.0, "LDA": 0.0}, {"member": "with its lattice free", "note": "It has left its phase, as it was cut. DFT relaxed no start in that phase.", "r²SCAN+rVV10": -0.01, "r²SCAN": -0.01, "PBEsol": -0.01, "LDA": -0.01}], "agreement": {"margin": 0.05, "all methods": {"on_each_member's_sign": {"agree": 0, "disagree": 0, "too_close_to_tell": 6}, "on_each_pair's_order": {"agree": 0, "disagree": 0, "too_close_to_tell": 15}}, "r²SCAN against r²SCAN+rVV10": {"on_each_member's_sign": {"agree": 0, "disagree": 0, "too_close_to_tell": 6}, "on_each_pair's_order": {"agree": 0, "disagree": 0, "too_close_to_tell": 15}, "mean_difference": 0.0, "mean_absolute_difference_as_percent_of_the_mean_size": null, "mean_absolute_difference_in_changes_between_members_as_percent_of_their_mean_size": null}, "PBEsol against r²SCAN+rVV10": {"on_each_member's_sign": {"agree": 0, "disagree": 0, "too_close_to_tell": 6}, "on_each_pair's_order": {"agree": 0, "disagree": 0, "too_close_to_tell": 15}, "mean_difference": 0.0, "mean_absolute_difference_as_percent_of_the_mean_size": null, "mean_absolute_difference_in_changes_between_members_as_percent_of_their_mean_size": null}, "LDA against r²SCAN+rVV10": {"on_each_member's_sign": {"agree": 0, "disagree": 0, "too_close_to_tell": 6}, "on_each_pair's_order": {"agree": 0, "disagree": 0, "too_close_to_tell": 15}, "mean_difference": 0.0, "mean_absolute_difference_as_percent_of_the_mean_size": null, "mean_absolute_difference_in_changes_between_members_as_percent_of_their_mean_size": null}}}]}